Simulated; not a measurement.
{"material": "amorphous Sn₆₇Ga₁₉Zn₁₄ oxide", "nominal_atomic_percent": {"Ga": 6.87, "O": 63.83, "Sn": 24.23, "Zn": 5.06}, "how_its_cells_were_made": "The learned potential PET-MAD-S 1.6 cooled 6 melts of about 99 atoms (starting temperature 3400 to 3600 K) at 74 to 80 K/ps, with its pressure corrected to DFT's, to 45% of their starting temperature, and then to 300 K in a few ps. VASP, in r²SCAN+rVV10 without spin, then relaxed each glass's atoms and volume at 0 K. Springs kept the hot anions from pairing. So fast a quench leaves more disorder than a real glass has, and the composition may really crystallise or unmix.", "cell": "Number 5 of 6. One cell's values scatter about the glass's.", "atoms_in_the_cell": {"Ga": 6, "O": 62, "Sn": 24, "Zn": 5}, "structure": {"method": "A learned potential's quench, last relaxed in r²SCAN+rVV10 by our DFT code.", "cubic_cell_side_angstrom": 10.697, "positions_angstrom": {"Ga": [[5.57, 9.5, 5.81], [2.56, 2.99, 8.28], [2.85, 3.8, 3.19], [4.36, 0.62, 3.11], [4.9, 5.36, 5.03], [7.68, 4.92, 5.13]], "O": [[7.28, 5.69, 0.91], [6.53, 3.28, 8.87], [1.77, 8.64, 3.16], [7.27, 9.05, 5.47], [7.97, 3.42, 3.79], [0.62, 5.62, 9.97], [1.65, 0.37, 0.76], [1.79, 8.99, 6.29], [6.47, 5.89, 4.01], [9.88, 10.69, 0.3], [2.49, 7.19, 8.38], [2.87, 3.18, 4.99], [10.14, 6.68, 7.84], [3.69, 6.89, 4.52], [4.85, 9.57, 4.09], [2.22, 1.38, 7.2], [8.45, 0.28, 3.5], [1.18, 3.96, 7.55], [4.83, 8.97, 10.24], [3.7, 4.25, 9.33], [7.78, 1.55, 6.09], [1.17, 4.57, 3.42], [0.21, 2.68, 1.7], [7.9, 2.41, 0.93], [9.21, 3.85, 6.99], [10.59, 2.7, 4.83], [1.55, 8.33, 0.3], [1.15, 6.13, 5.72], [4.66, 1.27, 10.52], [2.71, 0.46, 4.39], [3.9, 5.49, 6.63], [6.06, 0.97, 2.34], [5.75, 6.41, 8.66], [7.46, 8.77, 8.41], [2.8, 4.55, 1.37], [10.68, 0.21, 6.1], [8.39, 5.37, 9.24], [4.53, 8.23, 6.77], [3.97, 9.89, 1.8], [5.14, 0.29, 6.79], [5.2, 1.71, 4.49], [10.0, 8.56, 4.93], [9.82, 5.23, 1.69], [9.65, 3.35, 9.95], [10.54, 9.24, 8.64], [9.81, 8.38, 2.36], [5.57, 3.9, 0.82], [6.19, 4.4, 6.13], [3.33, 2.11, 2.24], [4.74, 7.14, 1.77], [7.53, 0.74, 9.25], [0.27, 0.1, 3.07], [9.35, 5.47, 4.41], [9.31, 7.79, 10.36], [10.5, 1.26, 8.47], [7.31, 9.77, 0.56], [4.52, 4.47, 3.46], [1.99, 2.42, 10.0], [8.04, 6.47, 6.31], [4.28, 2.75, 7.41], [7.36, 7.86, 2.5], [2.76, 9.87, 8.83]], "Sn": [[0.07, 1.78, 10.53], [3.74, 3.14, 0.34], [3.73, 1.57, 5.88], [5.18, 4.47, 7.94], [0.51, 9.52, 1.53], [1.02, 9.89, 4.66], [2.75, 7.15, 6.29], [8.66, 9.74, 9.67], [1.14, 10.5, 7.75], [7.59, 3.94, 10.45], [9.99, 6.78, 5.78], [5.72, 5.41, 2.18], [3.35, 10.38, 10.64], [4.33, 7.96, 8.69], [9.71, 1.97, 6.5], [7.14, 1.6, 4.08], [6.66, 0.96, 0.44], [9.98, 3.84, 3.24], [0.63, 7.53, 9.41], [8.82, 6.92, 1.42], [3.71, 8.27, 3.09], [8.32, 9.06, 3.82], [10.25, 4.63, 8.52], [7.74, 6.89, 8.21]], "Zn": [[6.53, 1.43, 7.69], [1.5, 1.5, 2.65], [0.97, 4.91, 1.07], [1.28, 4.1, 5.55], [5.98, 8.57, 1.17]]}}, "density": {"method": "The volume that VASP's r²SCAN+rVV10 gave after the learned potential's quench.", "known_error": "It was 4% from the measured density (root mean square) in 45 oxide glasses and dense films.", "g_per_cm3": 6.22}, "thermal_conductivity": {"method": "Calculated by the harmonic theory of Allen and Feldman, in r²SCAN+rVV10 without spin, by our plane-wave PAW DFT code. That relaxed the cell's atoms again at its volume, to 0.003 eV/Å, and found its force constants by perturbation theory, at 500 eV and Γ. They were interpolated to 4×4×4 wavevectors, with the long-ranged forces of the Born charges. A mode's diffusivity sums its couplings to the others by the heat flux, and we gave that sum's delta function a Gaussian's standard deviation of 1.1 meV, which is four spacings of the lower half of the modes. The modes have Bose–Einstein statistics, and the structure is frozen at every temperature. Anharmonicity, the long free paths of sound waves, any electrons' heat and a film's interfaces are left out.", "known_error": "It usually reads low, and it failed its check on films. For about 55 bulk oxide glasses at room temperature, it gave a median 0.8 of the measured value, and 0.65 to 1.1 for eight in ten. About a quarter of those were measured as diffusivities, which we multiplied by our own heat capacities. For 19 oxide and nitride films the median was 0.8 too, but that range was 0.5 to 1.6, and it predicted the changes between one laboratory's films no better than assuming none. In–Zn and In–Ga–Zn oxides read 0.45 to 0.75, and no oxide of Hf or Zr could be checked. Other temperatures are nearly unchecked, and the cold values can be much lower still, as Si₃N₄'s was at 100 K.", "at_300_k_w_per_m_k": 0.8, "along_x_y_and_z_at_300_k_w_per_m_k": [0.82, 0.731, 0.85], "by_temperature_w_per_m_k": {"100 K": 0.444, "150 K": 0.585, "200 K": 0.682, "250 K": 0.751, "300 K": 0.8, "400 K": 0.862, "500 K": 0.896, "600 K": 0.916}}, "dielectric_response": {"method": "Perturbation theory in r²SCAN+rVV10 by our DFT code, on a shifted 2×2×2 mesh, with the ions' part from the harmonic modes at Γ. One soft mode can dominate that part in a cell.", "known_error": "These weren't themselves checked against measurements. In 356 oxide cells both constants were a median 2% above those of a method in VASP, whose static constant erred by about 25% against measured oxides. That one was 1.6 to 1.8 times too high for five of nine films with much La or Zr, and only 0.4 to 0.6 of the four highest measured constants, those of Nb₂O₅, SrTa₂O₆, LaLuO₃ and a bismuth borate.", "electronic_dielectric_constant": 4.18, "static_dielectric_constant": 15.6, "mean_born_charges_e": {"Ga": 3.05, "O": -2.05, "Sn": 4.05, "Zn": 2.25}}, "run_times": ["r²SCAN+rVV10 relaxation, perturbation theory with a field and Allen–Feldman sums in our DFT code (97 atoms): 822 s on 16 vCPUs (AMD EPYC)."]}